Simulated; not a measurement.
{"subject": "A step of wet etching: the Si–Si bond of SiH(GeH₃)(SiH₃)–SiH₃, attacked in water by peracetic acid, as an oxidant, with 3 further water molecules", "context": "The cluster is a free molecule that stands for one site of SiGe, with no lattice to hold it. The etchant is met in mixtures of HF, H₂O₂ and acetic acid. Clusters and etchants are crossed systematically, so this needn't be a workable etch, and one step's rate isn't a film's etch rate.", "cluster_smiles": "[SiH3][SiH:1]([GeH3])[SiH3:2]", "etchant_smiles": "[OH:3][O:4]C(C)=O", "numbered_atoms": "1 is the centre, 2 leaves it, and 3 or an atom like it attacks, and parts from 4. Protons on N, O, S and halogens are free to move, so the names are of the starting forms.", "total_charge": 0, "method": {"search": "A learned potential (OrbMol-v2), with a correction for the solvent that we fitted to DFT, searched at random for the complexes, intermediates and saddles, with protons passing directly or by way of the other molecules. It kept only paths on which the named etchant breaks the named bond, though a water may bind the centre too, and which leave the cluster's other bonds whole. So an attack by another of the molecules, on another bond or on a capping group may be faster. Most of that search ran on a quicker network that we taught to copy the potential, which then refined the lowest. All structures are closed shells, so no path by way of radicals, or of the solid's own electrons and holes, was searched.", "structures_and_vibrations": "B3LYP-D4 in PySCF, in a C-PCM continuum of water with SMD's radii (but at least 2 Å for metals), then converged the lowest candidates, followed each saddle downhill to both its ends by relaxations in short steps, and gave the vibrations, by differences of its forces. Its basis is def2-SVP on H to F, and def2-TZVP on heavier atoms without the main groups' f functions, with diffuse functions on N, chalcogens and halogens. Every structure, vibration and energy here is from DFT or beyond. ", "energies": "Final energies are single points by PySCF, in the def2-TZVPD basis with density fitting, in SMD's continuum of water at 25 °C, with SMD18's radii for Br and I and at least 2 Å for each metal. Elements past Kr have def2's scalar-relativistic core potentials, and there is no other relativity, no spin–orbit coupling and no counterpoise correction. The second continuum is C-PCM, with 1.2 times the van der Waals radii (1.32 Å for H, and at least 2.4 Å for metals) and no surface tensions. The values in a vacuum are on the same structures. There most ions with two or more negative charges don't bind their last electrons, which only the basis holds in. CCSD(T) is a composite estimate of its basis limit in a vacuum, with ωB97M-V's solvation energy added: Hartree–Fock in quadruple zeta, MP2's correlation extrapolated from triple and quadruple zeta (both by PySCF), and Psi4's DLPNO-CCSD(T) less its local MP2 in triple zeta, with its normal cut-offs, but for a tight one on pairs and looser ones on triples. The bases are jun-cc-pV(n+d)Z for H, B to F and Al to Cl, cc-pwCVnZ for the d block, and aug-cc-pwCVnZ less its highest diffuse shell for the heavier p block, with core potentials from Cu on. The d block's outer cores and the heavier p block's d shells are correlated, and other cores are frozen. On 14 small reactions of ours, the local approximation was 0.014 eV (0.6% of their mean size) from canonical CCSD(T) on average, and at most 0.04 eV (3%), and bound every complex a little too weakly.", "charges_and_bond_orders": "Charges, Wiberg's bond orders (both in intrinsic atomic orbitals) and frontier levels are ωB97M-V's in SMD. Atoms are numbered by their lines in that point's own structure, and angles are in degrees.", "free_energies": "A free energy adds to each method's energy the zero-point and thermal terms of a rigid rotor and harmonic oscillator, with Grimme's free-rotor entropy for soft modes, at 1 mol/L. Each state is the lowest arrangement that was found for it, with no symmetry number or entropy of conformers, so values are for one bond. Changes of conformer and of hydrogen bonds, the moves of protons away from an intermediate's centre or within the reactants' and products' complexes, and a metal's uptake of water are all taken to be fast.", "barriers_and_rates": "The barrier is the largest rise in free energy along the path, from the separate reactants, their complex, or any intermediate that is reached before that rise's top. B3LYP-D4, with estimated thermal terms, judges which minima off the path are so reached. But where such a minimum seemed deep enough to raise the barrier, and its way in lay within about 30 kJ/mol of that top, ωB97M-V at 25 °C settles it for all methods. Every method's barrier is along the path that is lowest by ωB97M-V, which needn't be its own lowest. Rates are Eyring's, with no tunnelling or recrossing. The continuum is that of pure water at 25 °C at every temperature, which is a rough stand-in for a hot or concentrated bath, and its own entropy is counted in the energy. Bringing molecules together costs a gas's entropy here, so a barrier from the separate reactants probably grows too fast with temperature, by roughly 15 kJ/mol in 100 K, and these rates give no reliable activation energy."}, "known_errors": "These calculations missed their check against measurements, in every method. On 31 measured rates of molecules in water, ωB97M-V's barriers are 13 kJ/mol (17%) off on average, which is over a hundredfold in rate. It orders 49 of 53 clearly different pairs of molecules' rates rightly, but its differences are about as far off as the measured ones are large. Against 19 etch rates of Si, Ge and their compounds, each taken as one site's barrier, it's 27 kJ/mol (30%) off, and orders only 16 of 21 clear pairs rightly, so it doesn't predict selectivities. Its 22 activation energies are 30 kJ/mol (51%) too low on average. No molecule tested an oxidation, fluoride's attack on Si, or any bond of Si or Ge but Si–O, and nothing tested HfO₂, ZrO₂, a low-k film or any III–V compound but AlN. For Si–Si and Si–H bonds, ωB97M-V's barriers are 4 kJ/mol (5%) off on average against five etch rates of silicon, in baths with no oxidant. In our oxidations by peroxides, ωB97M-V is on average 14 kJ/mol (about 12% of the barrier) above CCSD(T) at 100 highest saddles whose O–O is over 1.7 Å, by up to 49, but on average level with it at 292 shorter ones. So a barrier with a long O–O is probably too high, and its choice between two mechanisms with unlike O–O lengths is unreliable. The products' complex is the lowest oxidised form that was found, which may lie further steps beyond the last saddle. In our own tests, three new searches in place of the one, with an earlier and less thorough way of following them up, moved 102 barriers by 4 kJ/mol (6%) on average, 13 of them by over 10, and by at most 26. Converging and vibrating the structures again in a triple-zeta basis on every atom moved 21 smaller cases' barriers by 1.2 kJ/mol (1.4%) on average, and by at most 4. The forces leave out the grid's response. Adding it, on a finer grid, moved 34 structures' free energies by 0.3 kJ/mol on average (0.4% of a typical barrier), and by at most 3.", "separate_reactants": {"about": "The zero of every level is the cluster alone at 1 mol/L, and the etchant together with its waters at 1 mol/L, each in the continuum.", "cluster": {"centre": "Si2", "centre's_charge": 0.04, "centre's_neighbours": [{"atoms": "Si2–Si3", "group": "SiH₃, which leaves", "length_ang": 2.345, "bond_order": 1.0, "charge": 0.41}, {"atoms": "Si2–Si1", "group": "SiH₃", "length_ang": 2.345, "bond_order": 1.0, "charge": 0.41, "angle_from_the_leaving_atom": 110}, {"atoms": "Si2–Ge4", "group": "GeH₃", "length_ang": 2.394, "bond_order": 0.99, "charge": 0.25, "angle_from_the_leaving_atom": 110}, {"atoms": "Si2–H8", "group": "H", "length_ang": 1.491, "bond_order": 0.96, "charge": -0.1, "angle_from_the_leaving_atom": 109}], "highest_filled_eV": -9.611, "lowest_empty_eV": 1.115}, "etchant_with_its_waters": {"molecules": "C₂H₄O₃ + 3 H₂O", "highest_filled_eV": -11.032}}, "mechanism": "oxidation in one step", "lowest_path_found": [{"point": "the reactants' complex", "molecules": "C₂H₄O₃ + GeSi₃H₁₀ + 3 H₂O", "free_energy_at_25_C_kJ_per_mol": {"ωB97M-V": 23.0, "PBE0-D3(BJ)": 21.7, "r²SCAN-D4": 24.6, "LC-ωPBE-D3(BJ)": 20.4, "ωB97M-V in C-PCM": 36.0}, "energy_without_thermal_terms_by_ωB97M-V_kJ_per_mol": -32.0, "centre": "Si2", "centre's_charge": 0.03, "centre's_neighbours": [{"atoms": "Si2–Si4", "group": "SiH₃, which leaves", "length_ang": 2.344, "bond_order": 1.0, "charge": 0.41}, {"atoms": "Si2–Si1", "group": "SiH₃", "length_ang": 2.344, "bond_order": 1.0, "charge": 0.41, "angle_from_the_leaving_atom": 110}, {"atoms": "Si2–Ge3", "group": "GeH₃", "length_ang": 2.394, "bond_order": 0.99, "charge": 0.25, "angle_from_the_leaving_atom": 110}, {"atoms": "Si2–H16", "group": "H", "length_ang": 1.487, "bond_order": 0.95, "charge": -0.1, "angle_from_the_leaving_atom": 109}]}, {"point": "saddle 1", "what": "Between the two ends of its descents, Si2–O5 forms, Si4–O5 forms, Si2–Si4 breaks, O5–O6 breaks, H27 moves from O10 to O9, H30 moves from O11 to O10, H31 moves from O12 to O11 and H32 moves from O5 to O12.", "unstable_mode_per_cm": "492i", "that_mode_mostly_changes": ["O5–O6", "Si2–O5", "Si4–O5"], "free_energy_at_25_C_kJ_per_mol": {"ωB97M-V": 114.3, "PBE0-D3(BJ)": 100.7, "r²SCAN-D4": 73.5, "LC-ωPBE-D3(BJ)": 131.2, "ωB97M-V in C-PCM": 127.9}, "energy_without_thermal_terms_by_ωB97M-V_kJ_per_mol": 57.8, "centre": "Si2", "centre's_charge": 0.02, "centre's_neighbours": [{"atoms": "Si2–Si4", "group": "SiH₃(O), which leaves", "length_ang": 2.434, "bond_order": 0.75, "charge": 0.64}, {"atoms": "Si2–Si1", "group": "SiH₃", "length_ang": 2.346, "bond_order": 0.99, "charge": 0.39, "angle_from_the_leaving_atom": 105}, {"atoms": "Si2–Ge3", "group": "GeH₃", "length_ang": 2.394, "bond_order": 0.99, "charge": 0.23, "angle_from_the_leaving_atom": 105}, {"atoms": "Si2–O5", "group": "O(O)(Si)", "length_ang": 2.629, "bond_order": 0.14, "charge": -0.55, "hydrogen_bonds_accepted": 1, "angle_from_the_leaving_atom": 42}, {"atoms": "Si2–H16", "group": "H", "length_ang": 1.49, "bond_order": 0.94, "charge": -0.12, "angle_from_the_leaving_atom": 125}], "other_changing_bonds": [{"atoms": "Si4–O5", "length_ang": 1.827, "bond_order": 0.43}, {"atoms": "O5–O6", "length_ang": 1.609, "bond_order": 0.77}, {"atoms": "O10–H30", "length_ang": 1.442, "bond_order": 0.24}, {"atoms": "O11–H30", "length_ang": 1.06, "bond_order": 0.59}, {"atoms": "O11–H31", "length_ang": 1.06, "bond_order": 0.59}, {"atoms": "O12–H31", "length_ang": 1.444, "bond_order": 0.24}]}, {"point": "the products' complex", "molecules": "GeSi₃H₁₀O + C₂H₄O₂ + 3 H₂O", "free_energy_at_25_C_kJ_per_mol": {"ωB97M-V": -457.6, "PBE0-D3(BJ)": -431.6, "r²SCAN-D4": -437.7, "LC-ωPBE-D3(BJ)": -450.2, "ωB97M-V in C-PCM": -449.9}, "energy_without_thermal_terms_by_ωB97M-V_kJ_per_mol": -520.1, "centre": "Si2", "centre's_charge": 0.69, "centre's_neighbours": [{"atoms": "Si2–Si4", "group": "SiH₃(O), which leaves", "length_ang": 3.129, "bond_order": 0, "charge": 1.01}, {"atoms": "Si2–Si1", "group": "SiH₃", "length_ang": 2.352, "bond_order": 0.96, "charge": 0.36}, {"atoms": "Si2–Ge3", "group": "GeH₃", "length_ang": 2.398, "bond_order": 0.96, "charge": 0.2}, {"atoms": "Si2–O5", "group": "O(Si)", "length_ang": 1.673, "bond_order": 0.7, "charge": -0.99, "hydrogen_bonds_accepted": 1}, {"atoms": "Si2–H16", "group": "H", "length_ang": 1.484, "bond_order": 0.93, "charge": -0.13}]}], "barrier": {"at_25_C_kJ_per_mol": {"ωB97M-V": 114.3, "PBE0-D3(BJ)": 100.7, "r²SCAN-D4": 73.5, "LC-ωPBE-D3(BJ)": 131.2, "ωB97M-V in C-PCM": 127.9}, "range_over_the_methods_kJ_per_mol": 57.7, "that_range_as_percent_of_ωB97M-V's_barrier": 50, "by_ωB97M-V_it_runs": "from the separate reactants to saddle 1", "its_parts_by_ωB97M-V_kJ_per_mol": {"energy_in_a_vacuum": 103.3, "the_continuum": -45.6, "zero_point_energy": 0.5, "thermal_enthalpy": -1.6, "minus_T_times_entropy": 57.6}, "the_same_rise_by_the_structures'_B3LYP-D4_kJ_per_mol": 108.8}, "rates": [{"celsius": 25, "barrier_by_ωB97M-V_kJ_per_mol": 114.3, "log10_of_the_rate_per_second_with_1_mol_per_L_of_etchant": {"ωB97M-V": -7.2, "PBE0-D3(BJ)": -4.8, "r²SCAN-D4": -0.1, "LC-ωPBE-D3(BJ)": -10.2, "ωB97M-V in C-PCM": -9.6}, "log10_of_the_dilute_rate_constant_from_the_separate_reactants_by_ωB97M-V_L_per_mol_s": -7.2}, {"celsius": 80, "barrier_by_ωB97M-V_kJ_per_mol": 125.4, "log10_of_the_rate_per_second_with_1_mol_per_L_of_etchant": {"ωB97M-V": -5.7, "PBE0-D3(BJ)": -3.7, "r²SCAN-D4": 0.4, "LC-ωPBE-D3(BJ)": -8.2, "ωB97M-V in C-PCM": -7.7}}], "net_reaction": {"about": "That bond's reaction with the neutral reagent, between separate molecules in the continuum with no explicit water, each at 1 mol/L but for water, which is pure. The path's own products may differ from these, as by taking up water. Against eight measured equilibria, ωB97M-V's net reactions are 28 kJ/mol (109%) too favourable for the four in which HF replaces a borate's OH, and 6 (47%) off on average for the rest.", "smiles": "CC(=O)OO + [SiH3][SiH]([SiH3])[GeH3] >> CC(=O)O + [SiH3]O[SiH]([SiH3])[GeH3]", "free_energy_at_25_C_kJ_per_mol": {"ωB97M-V": -483.1, "PBE0-D3(BJ)": -454.1, "r²SCAN-D4": -460.3, "LC-ωPBE-D3(BJ)": -473.2, "CCSD(T)": -488.4, "ωB97M-V in C-PCM": -483.1}, "energy_without_thermal_terms_by_ωB97M-V_kJ_per_mol": -488.8}, "other_saddles_or_held_points": {"about": "These are the structures' own B3LYP-D4 energies, with no thermal terms, above the reactants' complex. None is on the paths above.", "list": [{"between": ["the reactants' complex", "an intermediate with the bond whole"], "is_a_saddle": true, "energy_kJ_per_mol": 74.3, "changing_bonds_ang": ["Si–O 2.17", "O–H 1.26", "O–H 1.61", "O–H 1.17"]}, {"between": ["the products' complex", "an intermediate with the bond whole"], "is_a_saddle": true, "energy_kJ_per_mol": 82.2, "changing_bonds_ang": ["Si–Si 2.43", "Si–O 2.61", "Si–O 1.85", "O–O 1.59", "O–H 1.52", "O–H 1.03"]}]}, "starts_in_the_search": 6906, "series": ["SiH–SiH₃, with SiH₃ or GeH₃ on the centre, in which what changes is the number of GeH₃ groups on the centre", "SiH(GeH₃)(SiH₃)–SiH₃ with each etchant"], "structures_ang": {"the separate cluster": ["Si 1.627 1.515 -0.111", "Si -0.474 0.474 -0.096", "Si -0.843 -0.536 1.988", "Ge -0.568 -1.183 -1.822", "H 1.716 2.557 0.947", "H 2.687 0.503 0.139", "H 1.893 2.158 -1.426", "H -1.531 1.496 -0.341", "H -0.797 0.468 3.085", "H -2.167 -1.211 2.024", "H 0.210 -1.555 2.241", "H 0.528 -2.243 -1.591", "H -0.344 -0.548 -3.210", "H -1.937 -1.895 -1.826"], "the reactants' complex": ["Si -0.283 0.599 2.408", "Si 0.791 -0.987 1.058", "Ge -0.251 -3.125 1.334", "Si 3.059 -1.126 1.633", "O -0.671 1.302 -3.017", "O 0.651 1.446 -2.492", "C 0.690 2.098 -1.309", "C 2.107 2.309 -0.875", "O -0.299 2.474 -0.712", "O -2.999 1.781 -0.604", "O -1.184 -1.217 -2.568", "O -3.001 -0.956 -0.588", "H -0.295 0.107 3.812", "H 0.422 1.906 2.383", "H -1.690 0.803 1.976", "H 0.686 -0.585 -0.370", "H 0.163 -3.744 2.685", "H -1.790 -3.007 1.320", "H 0.169 -4.091 0.207", "H 3.195 -1.545 3.053", "H 3.764 -2.123 0.782", "H 3.732 0.190 1.467", "H -0.389 -1.657 -2.229", "H 2.162 2.220 0.218", "H 2.396 3.336 -1.155", "H 2.793 1.602 -1.358", "H -3.475 2.077 -1.394", "H -2.062 2.028 -0.765", "H -1.820 -1.199 -1.803", "H -0.854 0.315 -2.846", "H -3.023 0.033 -0.527", "H -2.692 -1.264 0.277"], "saddle 1": ["Si 3.047 -2.483 -1.238", "Si 1.483 -0.752 -0.992", "Ge 2.195 1.083 -2.356", "Si 1.742 0.020 1.302", "O -0.061 -0.108 1.036", "O -0.948 0.303 2.313", "C -1.590 1.440 2.154", "C -2.344 1.846 3.396", "O -1.590 2.116 1.129", "O -1.799 1.511 -1.494", "O -2.727 -0.804 -1.673", "O -1.853 -1.983 0.352", "H 4.423 -2.016 -0.918", "H 3.062 -3.007 -2.633", "H 2.738 -3.628 -0.336", "H 0.211 -1.241 -1.594", "H 2.611 0.641 -3.778", "H 3.399 1.817 -1.727", "H 1.059 2.122 -2.519", "H 1.800 -0.944 2.442", "H 3.254 0.033 0.988", "H 1.660 1.443 1.758", "H -1.442 -2.834 0.133", "H -2.258 1.106 4.199", "H -3.401 1.992 3.128", "H -1.942 2.813 3.736", "H -1.614 1.687 -0.537", "H -0.950 1.627 -1.953", "H -2.388 -1.233 -2.478", "H -2.309 0.169 -1.627", "H -2.363 -1.349 -0.841", "H -1.106 -1.385 0.630"], "the products' complex": ["Si 2.327 1.401 -3.055", "Si 0.623 1.156 -1.452", "Ge 0.354 3.193 -0.217", "Si 2.065 -0.516 0.766", "O 1.007 -0.127 -0.450", "O -1.217 -1.210 2.031", "C -1.559 -0.044 1.833", "C -1.277 1.062 2.808", "O -2.178 0.350 0.739", "O -2.673 -1.392 -1.121", "O -0.776 -3.686 0.866", "O -0.227 -2.507 -1.547", "H 1.936 2.442 -4.043", "H 2.573 0.124 -3.777", "H 3.596 1.822 -2.402", "H -0.646 0.786 -2.127", "H 0.636 4.388 -1.152", "H -1.061 3.357 0.367", "H 1.373 3.242 0.941", "H 3.448 -0.199 0.333", "H 1.742 0.259 1.984", "H 1.931 -1.965 1.020", "H 0.287 -1.731 -1.254", "H -2.097 1.792 2.823", "H -1.098 0.651 3.809", "H -0.366 1.583 2.473", "H -1.814 -1.829 -1.364", "H -2.341 -0.402 0.070", "H -0.023 -4.025 1.373", "H -0.981 -2.814 1.272", "H -0.317 -3.049 -0.726", "H -3.249 -2.113 -0.823"]}, "run_times": ["search by a learned potential (OrbMol-v2) plus a model of solvation (32 atoms): 846 s on 32 vCPUs (AMD EPYC).", "convergence of saddles, with the descents to their ends, by B3LYP-D4 in C-PCM water, in PySCF, 3 runs (32 atoms): 731 to 2,089 s each on 16 vCPUs (AMD EPYC).", "relaxation of the lowest candidates by B3LYP-D4 in C-PCM water, in PySCF, 2 runs (32 atoms): 721 to 786 s each on 16 vCPUs (AMD EPYC, Intel Xeon).", "vibrations by B3LYP-D4 in C-PCM water, in PySCF, 3 runs (32 atoms): 749 to 1,045 s each on 32 vCPUs (AMD EPYC).", "def2-TZVPD single points in PySCF, in four functionals in SMD water, and in ωB97M-V also in C-PCM and a vacuum, 6 runs (32 atoms): 834 to 1,235 s each on 8 vCPUs (AMD EPYC, Intel Xeon).", "search by a learned potential (OrbMol-v2) plus a model of solvation, 3 runs (14 to 18 atoms): 94 to 634 s each on 16 vCPUs (AMD EPYC).", "relaxation of the lowest candidates by B3LYP-D4 in C-PCM water, in PySCF, 5 runs (8 to 18 atoms): 30 to 246 s each on 4 vCPUs (AMD EPYC).", "vibrations by B3LYP-D4 in C-PCM water, in PySCF, 3 runs (14 to 18 atoms): 124 to 214 s each on 16 vCPUs (AMD EPYC).", "search by a learned potential (OrbMol-v2) plus a model of solvation, 2 runs (8 to 9 atoms): 22 to 279 s each on 4 vCPUs (AMD EPYC).", "vibrations by B3LYP-D4 in C-PCM water, in PySCF, 2 runs (8 to 9 atoms): 50 to 58 s each on 4 vCPUs (AMD EPYC).", "def2-TZVPD single points in PySCF, in four functionals in SMD water, and in ωB97M-V also in C-PCM and a vacuum, 5 runs (8 to 18 atoms): 44 to 325 s each on 4 vCPUs (AMD EPYC)."]}